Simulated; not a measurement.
{"formula": "MgMnGa2", "space_group": "P4/mmm", "property": "altermagnetism and spin splitting", "method": {"name": "r²SCAN", "program": "dft", "known_error": "Its classing of a given order agreed with a second analysis for all 137 antiferromagnets in our tests, so it is as sure as the calculated order and structure."}, "notes": ["The remaining notes are on the crystal's structure and ground state.", "r²SCAN can give a metal moments that are too large, or that the real one lacks, and can choose the wrong order."], "structure": {"cell": {"a": 4.087, "c": 3.878}, "sites": [["Mg", "1a", 0, 0, 0], ["Mn", "1c", 0.5, 0.5, 0], ["Ga", "2e", 0, 0.5, 0.5]], "relaxed_in": "r²SCAN", "starting_structure": "a calculated one from the Alexandria database"}, "values": {"is_altermagnet": false, "largest_spin_moment_within_a_sphere_μB": 3.8}, "ground_state": {"method": "r²SCAN", "program": "dft", "energy_above_hull_meV_per_atom": 51, "magnetic_order": "antiferromagnetic"}, "notes_on_the_results": {"notes": ["In the calculated order, spins are opposed in all of the Mn–Mn pairs at 3.88 Å and in all at 4.09 Å. The real crystal's pattern can be another.", "It isn't an altermagnet, since a translation takes one spin's atoms to the other's, which makes the two spins' bands the same at every k-point. None of the orders that were searched is one."]}}